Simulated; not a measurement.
{"formula": "Ti3GeN", "space_group": "Cmcm", "property": "phonon-limited electrical resistivity", "method": {"name": "Harmonic phonons and their coupling to the electrons by linear response in r²SCAN, without spin–orbit coupling, and then the Boltzmann equation, whose result our own script scales to the converged plasma energy", "program": "dft", "known_error": "In our tests it gave 0.35 to 1.6 times the measured resistivities of 37 compounds, and typically 0.85 times."}, "notes": ["The mesh of phonons stands for a supercell 12 Å wide. The electrons' smearing of 0.4 eV, with which the phonons were calculated, can hide a weak charge-density wave. For the sums over the Fermi surface, the phonons and their coupling were interpolated onto a much denser mesh.", "The resistivity that is given without an axis is the inverse of the conductivity's mean over directions, the mean free path is a mean too, and the plasma energy a root mean square.", "In our tests on 20 superconductors, λ in r²SCAN was typically 1.5 times the value inferred from experiment."], "caution": "Some of these results are doubtful; see the notes after them.", "structure": {"cell": {"a": 3.17, "b": 10.455, "c": 8.065}, "sites": [["Ti", "4c", 0, 0.049, 0.25], ["Ti", "8f", 0, 0.373, 0.0479], ["Ge", "4c", 0, 0.7459, 0.25], ["N", "4a", 0, 0, 0]], "relaxed_in": "r²SCAN", "starting_structure": "a calculated one, made by putting other elements into a structure from the Materials Project or the Crystallography Open Database and relaxing it with the learned potential PET-OMat"}, "values": {"resistivity_300K_microohm_cm": 31, "resistivity_by_axis_300K_microohm_cm": {"a": 16, "b": 69, "c": 46}, "resistivity_rise_300K_percent_per_K": 0.41, "resistivity_77K_microohm_cm": 2.6, "resistivity_of_8nm_wire_along_best_of_three_axes_300K_microohm_cm": 23, "current_weighted_mean_free_path_300K_nm": 5.7, "drude_lifetime_300K_fs": 15, "electronic_thermal_conductivity_by_wiedemann_franz_300K_W_per_m_K": 24, "plasma_energy_eV": 3.3, "plasma_energy_by_axis_eV": {"a": 4.5, "b": 2.2, "c": 2.6}, "root_mean_square_fermi_speed_1e6_m_per_s": 0.34, "states_of_both_spins_at_fermi_level_per_eV_per_atom": 0.46, "electron_phonon_coupling_lambda": 0.33, "transport_electron_phonon_coupling": 0.32, "phonon_energy_below_which_half_of_the_transport_coupling_lies_meV": 30, "phonon_energy_below_which_half_of_the_resistivity_at_77K_lies_meV": 21}, "ground_state": {"method": "r²SCAN", "program": "dft", "energy_above_hull_meV_per_atom": 0, "magnetic_order": "none"}, "notes_on_the_results": {"notes": ["In μΩ cm, the resistivity is 1207 times the transport coupling, λ_tr, over the square of the plasma energy in eV, times 0.88 for how fully 300 K excites the phonons, and times 0.95 for the rest: the current favours the states that scatter least, and the bands change within kT of the Fermi level. The rise with temperature and the value at 77 K are by Ziman's formula, which at 77 K lay 10 to 80% above the full Boltzmann equation in our tests.", "The wire is a square one along a, the best of three directions at right angles, whose walls scatter every electron diffusely. Wires in other directions may differ: in our two tests on cubic metals, they gave up to 7% more in NiAl, and about twice as much in ReO₃.", "The mean free path isn't scaled to the converged plasma energy, and its convergence with the mesh for the Fermi surface wasn't checked. With an eighth of the points on the mesh for the Fermi surface, the resistivity comes out within 1%, and the wire's differs by under 1%. The full mesh's density of states is within 3% of the converged one. The phonons' own mesh wasn't refined. At q = (0, 0, 0.5), q = (0, 1, 0.5) and q = (0.5, 0.5, 0) in the reciprocal axes of the cell that is given, where a distortion would double the primitive cell, the phonons are merely interpolated, so an instability there could be missed."]}, "run_times": {"this_property": ["r²SCAN single point, 2 runs (10 atoms): 7 s (80 k-points) and 51 s (648 k-points) on 4 vCPUs (AMD EPYC).", "r²SCAN relaxation (10 atoms, 288 k-points, 3 steps): 30 s on 4 vCPUs (Intel Xeon Platinum 8259CL).", "r²SCAN DFPT electron–phonon coupling with its ground state, Boltzmann resistivity and Eliashberg equations (10 atoms, 324 k-points, 12-point q-mesh, 6,144-point fine k- and q-mesh): 2.9 h on 60 vCPUs (Intel Xeon).", "Together these used 173 vCPU-hours."]}}